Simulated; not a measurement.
{"formula": "Ba4Bi3O11", "space_group": "Amm2", "property": "orbital make-up of the electronic states", "method": {"name": "r²SCAN, with Löwdin's projections of the states", "program": "our DFT code", "known_error": "In our tests on 61 crystals, our DFT code and VASP agreed within 0.05 eV on a centre and 1 point on a share nine times in ten, but another choice of orbitals often changes a share by 10 to 60% of itself, and typically moves a centre by 0.1 eV, or by 0.3 for an early metal's d and 0.7 for a metal's p."}, "notes": ["Our DFT code projects the states on free atoms' orbitals, made orthogonal by Löwdin's method, and our own script averages over energy, so counts and shares are approximate.", "A shell's centre is the mean energy of the middle 80% of its filled states, over all its element's atoms, and its marks are the means around their 10% and 90% points. Its count includes its share of the bonds, so a formally empty shell has one too.", "What a shell has below the lowest energy that is counted, as in the 2s bands of N, O and F, is left out, so its count can be short.", "Energies are from the Fermi level, and states are counted down to −12 eV, or −17 for Ba 5p and Bi 6s. A shell may have gaps between its marks, so its centre is a mean and needn't be a level. Weight in a distant band can pull a mark far out, and the centre too.", "Densities of states are of both spins, and are converged to about 5%, except beside narrow peaks and in dips. Those at the Fermi level are averaged over about 0.1 eV, so beside a steep edge they take in its tail.", "The rest of the states lies in shells that aren't named, such as most elements' outer s, or in no orbital, as between the atoms. Most metals' empty p shells aren't projected on, so their neighbours' counts and shares take in part of that weight.", "The empty d shell of Ba is projected on for the shares, and not for the counts.", "The d shell of Ba is wide enough to take in part of the neighbours' states, so its weight at the Fermi level can be too high.", "These states are calculated without spin–orbit coupling, which would split Ba 5p and Bi 6p."], "caution": "The crystal's structure or ground state is in some doubt; see the notes after the results.", "structure": {"cell": {"a": 8.811, "b": 8.652, "c": 8.662}, "sites": [["Ba", "8f", 0.2441, 0.2302, 0], ["Bi", "2a", 0, 0, 0.2472], ["Bi", "2a", 0, 0, 0.7379], ["Bi", "2b", 0.5, 0, 0.733], ["O", "2a", 0, 0, 0.4919], ["O", "2a", 0, 0, 0.9896], ["O", "2b", 0.5, 0, 0.9631], ["O", "4c", 0.2299, 0, 0.2367], ["O", "4c", 0.2508, 0, 0.7401], ["O", "4d", 0, 0.2494, 0.7357], ["O", "4e", 0.5, 0.1979, 0.6152]], "relaxed_in": "r²SCAN", "starting_structure": "a calculated one from the Materials Project"}, "values": {"filled_shells": {"Ba 5p": {"electrons_per_atom": 5.9, "centre_eV": -11.99, "lower_mark_eV": -12.2, "upper_mark_eV": -11.5}, "Bi 6s": {"electrons_per_atom": 1.1, "centre_eV": -9.41, "lower_mark_eV": -11.2, "upper_mark_eV": -4.2}, "Bi 6p": {"electrons_per_atom": 1.2, "centre_eV": -4.76, "lower_mark_eV": -6.7, "upper_mark_eV": -3.1}, "O 2p": {"electrons_per_atom": 5.1, "centre_eV": -2.76, "lower_mark_eV": -5.4, "upper_mark_eV": -1.7}}, "states_at_the_fermi_level_per_eV_per_atom": 0.15, "mean_states_per_eV_per_atom_in_ranges_from_the_fermi_level": {"−1.5 to 0 eV": 0.091, "−0.3 to 0 eV": 0.16, "0 to 0.3 eV": 0.098, "0 to 1.5 eV": 0.063}, "shares_at_the_fermi_level_percent": {"O 2p": 65, "Bi 6s": 23, "Bi 6p": 5, "Ba 5d": 1, "the rest": 7}, "states_at_the_fermi_level_per_eV_per_atom_of_its_element": {"Ba 5d": 0.008, "Bi 6s": 0.21, "Bi 6p": 0.045, "O 2p": 0.16}}, "ground_state": {"method": "r²SCAN", "program": "our DFT code", "energy_above_hull_meV_per_atom": 78, "magnetic_order": "none"}, "notes_on_the_results": {"notes": ["Within 1.5 eV of the Fermi level the density of states, per eV and atom and averaged over about 0.1 eV, is highest (0.82) at the lower end of that range. Unaveraged, it is under 0.002, as in a gap or a very light band, from about −1.38 to −0.48 eV.", "The remaining notes are on the crystal's structure and ground state.", "By the formula's charges, its Bi has a partly filled s shell, so in the real crystal those ions may split into two valences and open a gap. In our tests BaBiO₃, SrBiO₃ and BiO₂ were metals with one Bi site, but had gaps in lower forms with two."]}, "run_times": {"this_property": ["Our DFT code, r²SCAN single point with density of states, 2 runs (18 atoms, 144 k-points, 968-point k-mesh for the density of states): 75 to 87 s each on 16 vCPUs (AMD EPYC).", "Of these, the runs added for the analysis of the shells (methods run: r²SCAN) used 23 vCPU-minutes.", "Of these, the runs added for the analysis of the Fermi level (methods run: r²SCAN) used 20 vCPU-minutes.", "A calculation may also rest on runs that weren't added for it."]}}